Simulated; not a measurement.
{"film": "amorphous In–Ga–Zn oxide (In:Ga:Zn = 1:1:2)", "defect": "one added H", "series": "Added H atoms in amorphous In–Ga–Zn oxide (In:Ga:Zn = 1:1:2), from site to site", "method": "Plane-wave PAW DFT in our DFT code, at the one k-point (¼, ¼, ¼) and at the film's own fixed lattice. r²SCAN found the structures, with the middle of a smooth cutoff at 330 eV in the searches and then at 540 eV. HSE06, DD-PBE0 and HISS are single points at those structures, at 510 eV. DD-PBE0 has 1/ε∞ = 0.28 of exact exchange, by the film's calculated ε∞, and HISS is a double range-separated hybrid. An even number of electrons was relaxed without spin, and then tested for a lower magnetic state in r²SCAN, but in the hybrids only at saddles with a narrow gap. \"HSE06, relaxed\" is no single point, but has each structure converged again in HSE06. At each charge DFT relaxed starting structures about the site, and for a full shell that stayed there a learned potential proposed more. The lowest form at the site was taken, which needn't be the lowest in the cell. Where hops were searched, it then settled, step by step, into any lower minimum that it reaches with its electrons kept, either over less than 0.2 eV or, if that minimum is no hop away, by a way no higher than its lowest hop. Values are for the settled form unless they say otherwise. H was searched throughout one sphere, of radius 3.5 Å about an O, so its forms lie at different places. At +1 it's a hydroxyl. At −1 it was searched as H⁻ on metal, and separately as a hydroxyl beside two electrons that metals trap within 4.2 Å of the H, and a level takes the lower of those in each method unless it says otherwise. That second search mostly began by drawing two metals together as the O between them made way. It had no learned potential, hops or settling, so how fast its form arises is unknown, and charge 0 wasn't started from it. A formation energy has the Fermi level at the conduction edge, counts O from ½O₂ and H from ½H₂ at rest, and has Kumagai and Oba's correction for a charge's images. A level (q/q′) is the Fermi level at which those charges tie. Levels are counted from the same method's conduction edge in the perfect cell, with its atoms at rest, so a negative one is in the gap and a positive one in the band. That edge is at Γ, from a 2×2×2 mesh. Electrons that spread over more than a quarter of the atoms are the band's, and give no value. Atoms' shares and charges, lengths and harmonic wavenumbers are r²SCAN's. A free energy adds the ideal gas and three modes for each atom that comes or goes, and no other change in the film's vibrations or edges. To see whether the glass itself had relaxed, each full shell's form was undone, with any missing O put back in the best of up to 25 holes. A form one hop away wasn't, and may include such a gain. It's the end of one of the lowest few hops, and others may end lower. In, Ga and Zn count as bonded to O within 2.65, 2.35 and 2.5 Å, and to H within 2.45, 2.2 and 2.25. A bond to O is broken or made if it passes that by 0.15 Å on both sides. Coordinates are in Å from the O, the vacant site, the H or the middle of two H.", "film's_making": "The film is modelled by 8 cubic, periodic and stoichiometric cells of 162 atoms, with no surface and no hydrogen of their own. A learned potential cooled each from a melt, at 30 K/ps from 1,900 to 700 K, at no pressure. Most compositions were cooled more slowly, but those like this one then tend to crystallise. r²SCAN relaxed the cells to zero pressure, though a cube keeps a shear stress of about 1 GPa, and aged them: it put a vacancy (neutral, and +2) or a proton at each O, or a hydride beside each metal atom, relaxed, undid that and relaxed again, and kept any form that was over 0.04 eV lower with no O–O or metal–metal bond. A wider search can still find lower ones. A sputtered or ALD film isn't made so, and its structure may differ.", "known_errors": "At 34 sites r²SCAN's search was repeated with twice the effort and another seed. Of their 60 forms, 49 kept their energy within 0.05 eV. Seven came out lower, by up to 0.4 eV (about 30% of r²SCAN's gap), and four higher, by up to 0.75. Forms in five compositions were relaxed again in cells eight times as large, in r²SCAN at the lower cutoff and with no new search. Some bare vacancies then gave their electrons to the band, and fell by 0.4 to 1.5 eV (30% of r²SCAN's gap or more), so the small cell can hold forms that a film wouldn't. They were all three neutral ones whose filled level lay within 0.3 eV of the conduction edge, three of 13 from there to 0.7, and seven of nine at +1 within 0.6, but none of 13 deeper forms. With electrons kept at the defect, 39 levels moved by 0.05 eV (root mean square; 4% of that gap), and 81 formation energies by 0.06, but 20 others, in which more than five atoms move over 0.5 Å, by 0.18 (15%). At the same structures, 16 r²SCAN levels differed in VASP by 0.04 eV, and 40 formation energies by 0.07 (root mean squares; 3 and 5% of the gap). From each method's conduction edge, 29 levels lay on average 0.57 eV higher in r²SCAN than in the RPA with G₀W₀'s edge, and 0.40 higher in HSE06 (19 and 14% of G₀W₀'s gap). DD-PBE0's and HISS's differed from the RPA's by 2 and 5% of it (root mean squares), though their gaps are 17% wider. Those tests were made before the hydroxyl was searched at −1. With about twice the starts its energy stayed within 0.05 eV at 17 of 24 sites, fell at six, by up to 0.3 eV (about 25% of r²SCAN's gap), and rose at one, by 0.4. A site then also starts from the whole cell's other minima, which lowered about one in eight, by a median of 0.3 eV and up to 1.2. Others may be missed by as much. In cells eight times as large, 20 forms with two electrons trapped beside one H were relaxed again too. Five of the nine whose filled level lay over r²SCAN's conduction edge or within 0.3 eV of it gave them to the band, but none of 11 deeper ones. With their electrons kept, their levels moved by 0.05 eV (root mean square; 3% of r²SCAN's gap). With the hydroxyl, 13 r²SCAN levels differed in VASP by 0.02 eV (2% of the gap), and 11 lay on average 0.57 eV over the RPA's, HSE06's 0.36 over, DD-PBE0's 0.04 under and HISS's 0.06 over (19, 12, 1 and 2% of G₀W₀'s gap). The correction for images puts its whole charge at the H, which by a model of two point charges lowers its level by about 0.02 eV.", "lab_check": "We found no measured thermodynamic level or formation energy of this defect in an amorphous film, so those and their trends with composition are unchecked. r²SCAN and HSE06 make H a shallow donor in crystalline ZnO, In₂O₃ and β-Ga₂O₃, as H or muonium is observed to be, while DD-PBE0 and HISS put its (+1/−1) level 0.3 eV under β-Ga₂O₃'s conduction edge. In dense amorphous InGaZnO₄ each method makes the lowest H⁺ stabler than the lowest H⁻ up to the conduction edge, in all eight cells, and in HSE06 no neutral atom was stable at any of 58 sites, as measured carriers and muons imply. A hydroxyl beside two trapped electrons, which was searched after that check, is stabler than the cell's lowest H⁺ at the edge in one of them in DD-PBE0 and HISS, and in none in r²SCAN or HSE06. With no bar set, H⁻'s filled level there (at the 50 or so sites where it stood out from the valence band) was on average 27% shallower in HSE06 than a measured state that grows with H but may be OH's, and 3 to 6% deeper in HISS and DD-PBE0. Five of hydrogen's harmonic wavenumbers in crystalline ZnO and In₂O₃ were 5.3% from measured ones in r²SCAN (root mean square, with the stretches' anharmonicity taken out), which just misses our bar of 5%. HSE06's gap of amorphous InGaZnO₄ is 21% under measured ones, and DD-PBE0's and HISS's are 8 to 9% over.", "cell": {"atoms": "In18 Ga18 Zn36 O90", "side_Å": 12.83, "film's_density_g/cm³": 5.67}, "site": "cell 5, site 79, an O that was chosen at random, apart from its cell's others", "cell's_gap_eV": {"r²SCAN": 1.43, "HSE06": 2.56, "DD-PBE0": 3.55, "HISS": 3.47, "HSE06, relaxed": 2.6}, "calculated_static_permittivity_in_the_correction": 11.5, "charges": [{"charge": "+1", "starting_structures": "56, of which 16 went to another place or bonding", "hydrogen_is": "a hydroxyl", "hydrogen": [{"nearest_O_Å": 0.983, "next_O_Å": 2.06, "between_those_O_Å": 3.03, "nearest_O's_metals": "Zn at 2.03 Å (4 O), Zn at 2.11 Å (5 O), In at 2.18 Å (6 O)", "Bader_charge_e": 0.6}], "from_the_chosen_site_Å": 2.69, "film's_change": {"furthest_move": "O by 0.68 Å", "move_over_0.5_Å": "2 O", "bonds_broken": "1 Zn–O", "bonds_made": "1 Zn–O"}, "atoms_within_3.5_Å_xyz": "H 0.00 0.00 0.00; O 0.48 -0.51 -0.69; O -0.92 0.72 1.70; In 1.38 -1.90 0.73; Zn -0.96 -1.12 -1.98; Zn 1.49 1.00 -1.76; O -0.63 -2.21 1.24; O 1.68 0.05 2.17; Ga -1.20 -0.97 2.47; O -0.24 0.77 -2.89; O 2.30 1.91 -0.30; In -2.14 2.23 0.97; O -2.26 2.05 -1.22; O -2.82 -0.83 -1.50; Zn 0.37 1.50 2.91; Ga 2.57 1.53 1.44", "H's_wavenumbers_cm⁻¹": [3421, 1056, 887], "formation_energy_eV": {"r²SCAN": -0.53, "HSE06": -0.33, "DD-PBE0": 0.09, "HISS": 0.05, "HSE06, relaxed": -0.3}, "of_which_the_images'_correction_in_r²SCAN_eV": 0.12, "to_add_for_a_free_energy_eV": {"for its H, against 0.05 bar of H₂": {"100 °C": 0.45}}}, {"charge": "0", "searched_without": "any start from the hydroxyl beside trapped electrons, which with one electron may be a form too, and the lowest", "starting_structures": "2, of which 1 trapped their charge elsewhere in the film and 1 gave electrons to the conduction band", "no_form": "r²SCAN found none here, and the hybrids weren't tried."}, {"charge": "−1", "searched_as": "H⁻ on metal", "starting_structures": "45, of which 5 went to another place or bonding and 6 gave electrons to the conduction band", "hydrogen_is": "H on metal", "hydrogen": [{"nearest_O_Å": 2.65, "its_metals": "Zn at 1.71 Å (3 O), In at 1.91 Å (5 O)", "Bader_charge_e": -0.46}], "from_the_chosen_site_Å": 3.25, "film's_change": {"furthest_move": "Zn by 0.89 Å", "move_over_0.5_Å": "1 Zn", "bonds_broken": "1 Zn–O"}, "atoms_within_3.5_Å_xyz": "H 0.00 0.00 0.00; Zn 1.18 -0.58 -1.09; In -1.58 0.62 0.88; O -2.14 0.74 -1.37; O -0.81 -0.68 2.46; O 2.77 0.27 -0.41; O -0.88 2.57 0.95; O 0.05 -0.66 -2.82; O 1.13 -2.50 -1.07; Zn 0.90 0.01 3.04; Ga 2.96 -0.01 1.37; Ga -1.22 0.71 -2.95; O 2.02 -1.45 2.15; O 2.01 1.37 2.24; Zn -0.57 -2.85 -1.84", "H's_wavenumbers_cm⁻¹": [1597, 711, 521], "highest_filled_Kohn–Sham_level_with_over_8%_on_H,_where_near_or_over_the_valence_edge_eV": {"r²SCAN": -1.26, "HSE06": -2.24, "DD-PBE0": -3.22, "HISS": -3.09, "HSE06, relaxed": -2.27}, "formation_energy_eV": {"r²SCAN": 1.02, "HSE06": 0.9, "DD-PBE0": 0.48, "HISS": 0.56, "HSE06, relaxed": 0.86}, "of_which_the_images'_correction_in_r²SCAN_eV": 0.12, "to_add_for_a_free_energy_eV": {"for its H, against 0.05 bar of H₂": {"100 °C": 0.29, "250 °C": 0.4}}}, {"charge": "−1", "searched_as": "a hydroxyl beside two trapped electrons", "starting_structures": "102, of which 13 went to another place or bonding, 42 gave electrons to the conduction band and 4 trapped their charge elsewhere in the film. The structure given was relaxed from a minimum of another search in this cell", "hydrogen_is": "a hydroxyl", "hydrogen": [{"nearest_O_Å": 1.02, "next_O_Å": 1.57, "between_those_O_Å": 2.59, "nearest_O's_metals": "Zn at 1.98 Å (4 O), Zn at 2.03 Å (4 O), In at 2.31 Å (6 O)", "Bader_charge_e": 0.63}], "trapped_electrons": {"of_the_highest_filled_level": "In with 4 O has 23% (and gains 0.68 e), In with 5 O has 11% (and gains 0.26 e)", "closest_of_those_metals": "In–In at 2.87 Å, against 3.39 in the perfect film"}, "from_the_chosen_site_Å": 3.39, "film's_change": {"furthest_move": "In by 1.86 Å", "move_over_0.5_Å": "1 In, 2 Zn and 2 O", "bonds_broken": "2 In–O and 2 Zn–O", "bonds_made": "1 In–O and 2 Zn–O"}, "atoms_within_3.5_Å_xyz": "H 0.00 0.00 0.00; O -0.72 -0.72 0.05; O 1.09 1.10 -0.27; Zn -2.36 0.26 0.71; Zn -0.28 -2.15 1.35; In 2.44 -0.07 -1.26; In -0.53 -2.30 -1.63; Zn 0.35 2.42 -1.57; O -1.50 0.87 2.36; O 1.52 -1.88 -1.73; In 0.85 2.58 1.31; Zn -2.26 0.50 -2.15; O -0.69 3.21 -0.21; O 1.65 1.09 2.71; O -1.17 -0.88 -3.14; O -3.13 1.40 -0.61", "H's_wavenumbers_cm⁻¹": [2649, 1232, 1106], "trapped_electrons'_Kohn–Sham_level_eV": {"r²SCAN": 0.22, "HSE06": -0.17, "DD-PBE0": -0.96, "HISS": -0.47, "HSE06, relaxed": -0.41}, "formation_energy_eV": {"r²SCAN": 1.13, "HSE06": 1.08, "DD-PBE0": 0.76, "HISS": 1.13, "HSE06, relaxed": 1.03}, "of_which_the_images'_correction_in_r²SCAN_eV": 0.12, "to_add_for_a_free_energy_eV": {"for its H, against 0.05 bar of H₂": {"100 °C": 0.43}}, "relaxed_at_+1,_in_r²SCAN_at_the_lower_cutoff": {"over_the_form_given_at_+1_eV": 1.03, "film's_furthest_atom_from_its_first_place_Å": 1.71}}], "level_(+1/−1)_from_the_conduction_edge_eV": {"r²SCAN": 0.78, "HSE06": 0.61, "DD-PBE0": 0.2, "HISS": 0.26, "HSE06, relaxed": 0.58}, "that_level_with_each_form_at_−1_eV": {"searched as H⁻ on metal": {"r²SCAN": 0.78, "HSE06": 0.61, "DD-PBE0": 0.2, "HISS": 0.26, "HSE06, relaxed": 0.58}, "searched as a hydroxyl beside two trapped electrons": {"r²SCAN": 0.83, "HSE06": 0.7, "DD-PBE0": 0.34, "HISS": 0.54, "HSE06, relaxed": 0.66}}, "stable_charge_at_the_conduction_edge,_before_any_hop": {"r²SCAN": "+1", "HSE06": "+1", "DD-PBE0": "+1", "HISS": "+1", "HSE06, relaxed": "+1"}, "those_methods_agree_on_it": true, "notes": ["In the second form at −1, in r²SCAN and HSE06, the highest filled level lies over the conduction edge or within 0.3 eV of it, so in a larger cell the band may take its electrons.", "In the second form at −1, the film doesn't go back once the defect is undone, but in r²SCAN stays 0.07 eV over where it began."], "note_on_the_runs": "A run of rough relaxations has up to four, with the time of all and the steps of the longest.", "run_times": ["rough r²SCAN relaxations of a search, in our DFT code, 32 runs (162 to 163 atoms): 54 to 651 s each on 8 vCPUs (AMD EPYC, Intel Xeon).", "relaxations with a learned potential, and not DFT, 2 runs (163 atoms): 5 to 6 s each on one shared H100.", "r²SCAN relaxation and single point, in our DFT code, 5 runs (162 to 163 atoms): 170 to 226 s each on 8 vCPUs (AMD EPYC).", "single points in HSE06, DD-PBE0, HISS, with the search for lower states, in our DFT code, 3 runs (162 to 163 atoms): 36 to 47 s each on one H200.", "HSE06 relaxation and single point, in our DFT code, 3 runs (162 to 163 atoms): 20 to 30 s each on one H200.", "r²SCAN force constants by finite differences, in our DFT code, 3 runs (163 atoms): 211 to 553 s each on 8 vCPUs (AMD EPYC).", "the molecule H₂ in each method, in our DFT code (2 atoms): 43 s on one H200.", "rough r²SCAN relaxations of a search, in our DFT code, 28 runs (162 to 163 atoms): 81 to 2,979 s each on 4 vCPUs (AMD EPYC, Intel Xeon).", "single points in HSE06, DD-PBE0, HISS, with the search for lower states, in our DFT code (163 atoms): 46 s on one H100.", "HSE06 relaxation and single point, in our DFT code (163 atoms): 27 s on one H100.", "single points in r²SCAN, HSE06, DD-PBE0, HISS, with the search for lower states, in our DFT code (162 atoms): 134 s on one H200.", "single points in HSE06, with the search for lower states, in our DFT code (162 atoms): 33 s on one H200."]}